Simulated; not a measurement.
{"formula": "Cs4Sn2Te7", "space_group": "C2/c", "property": "spin–orbit splittings at the band edges", "method": {"name": "r²SCAN with spin–orbit coupling", "program": "dft", "known_error": "In our tests on 11 semiconductors with no atom heavier than tellurium, r²SCAN's split-off energies were typically 5% under the measured ones (in Carrier and Wei, arXiv:cond-mat/0403409), while its gaps are usually too narrow, and its spin splittings have had only one test against measurement (Sakano et al., arXiv:1205.3005)."}, "notes": ["The bands, and so the gap, were made self-consistent with spin–orbit coupling, with no atom moved.", "The crystal has an inversion, which with time reversal keeps every level twofold, so no band's spins are split.", "Coordinates of k are in the reciprocal axes of the conventional cell.", "The remaining notes are on the crystal's structure and ground state.", "The gap in r²SCAN+rVV10 is typically 20 to 30% too narrow, by our tests.", "With spin–orbit coupling a gap in r²SCAN+rVV10 is usually too narrow, so it needn't be nearer the real one than the gap without."], "caution": "The crystal's structure or ground state is in some doubt; see the notes after the results.", "values": {"r²SCAN_gap_without_the_coupling_eV": 1.52, "r²SCAN_gap_with_the_coupling_eV": 1.38, "valence_top_at": "zone-boundary point k = (1, 0, 0)", "conduction_bottom_at": "near k = (0.12, 0, −0.06)", "valence_spin_splitting_meV": 0, "valence_spin_splitting_coefficient_α_eV_Å": 0, "conduction_spin_splitting_meV": 0, "conduction_spin_splitting_coefficient_α_eV_Å": 0}, "structure": {"cell": {"a": 16.515, "b": 7.838, "c": 19.025, "beta": 105.84}, "sites": [["Cs", "8f", 0.0915, 0.2261, 0.4366], ["Cs", "8f", 0.2429, 0.2116, 0.8532], ["Sn", "8f", 0.0471, 0.2691, 0.6526], ["Te", "4e", 0, 0.9594, 0.25], ["Te", "8f", 0.0776, 0.429, 0.2371], ["Te", "8f", 0.0853, 0.2797, 0.9674], ["Te", "8f", 0.2047, 0.2019, 0.6431]], "relaxed_in": "r²SCAN+rVV10", "starting_structure": "a calculated one from the Materials Project"}, "ground_state": {"method": "r²SCAN+rVV10", "program": "dft", "energy_above_hull_meV_per_atom": 6, "magnetic_order": "none"}, "notes_on_the_results": {"notes": ["Without the coupling, neither edge is a threefold level that lies clear of the other bands, so no split-off energy is given.", "The remaining notes are on the crystal's structure and ground state.", "The ground state's band edges weren't searched for again with spin–orbit coupling, so its gap with that may be too wide."]}, "run_times": {"this_property": ["r²SCAN single point (26 atoms, 15 k-points): 21 s on 4 vCPUs (AMD EPYC).", "r²SCAN single point (26 atoms, 36 k-points): 20 s on 16 vCPUs (AMD EPYC).", "r²SCAN single point with band energies, 2 runs (26 atoms, 15 k-points): 15 s (bands at 6 k-points) and 20 s (bands at 26 k-points) on 16 vCPUs (AMD EPYC).", "r²SCAN+SOC single point with band energies (26 atoms, 15 k-points, with a search for the band edges over many further k-points): 55 s on 16 vCPUs (AMD EPYC).", "Together these used 31 vCPU-minutes."]}}